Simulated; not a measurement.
{"formula": "NaAgGaCl5", "space_group": "C2/c", "property": "Bader charges", "method": {"name": "r²SCAN+rVV10, with Bader's analysis of the density", "program": "our DFT code", "known_error": "In our tests on over 100 crystals, our DFT code's and VASP's mean charges of an element differed by 0.01 e in the median, and by about 0.3 e at most, in perchlorates, where our DFT code's match a calculation with all the electrons."}, "notes": ["Sites are numbered by element in the order of the structure's list, and are given only where an element's atoms differ by 0.05 e or more.", "A Bader charge is not an oxidation state: in a salt it's usually smaller, and in an alloy it also counts how the atoms share the space.", "Our own script averages the atoms' charges, and gives any maximum of the density on a bond between two like atoms of a non-metal or metalloid to those atoms.", "The remaining notes are on the crystal's structure and ground state.", "r²SCAN+rVV10 puts Cu's and Ag's filled d levels too high, so such a compound's gap is typically 1 to 2 eV too narrow, and can close."], "structure": {"cell": {"a": 9.306, "b": 10.641, "c": 9.341, "beta": 115.98}, "sites": [["Na", "4a", 0, 0, 0], ["Ag", "4e", 0, 0.3359, 0.25], ["Ga", "4e", 0, 0.6598, 0.25], ["Cl", "4e", 0, 0.1086, 0.25], ["Cl", "8f", 0.1309, 0.2263, 0.6547], ["Cl", "8f", 0.1614, 0.4694, 0.9357]], "relaxed_in": "r²SCAN+rVV10", "starting_structure": "a calculated one from the Alexandria database"}, "values": {"mean_charges_e": {"Na": 0.88, "Ag": 0.61, "Ga": 1.65, "Cl": -0.63}, "charges_of_unlike_sites_e": {"Cl1": -0.71, "Cl2": -0.62, "Cl3": -0.6}, "mean_basin_volumes_Å3": {"Na": 9.3, "Ag": 23.7, "Ga": 11.0, "Cl": 32.6}}, "ground_state": {"method": "r²SCAN+rVV10", "program": "our DFT code", "energy_above_hull_meV_per_atom": 67, "magnetic_order": "none"}, "run_times": {"this_property": ["Our DFT code, r²SCAN+rVV10 single point with Bader charges (16 atoms, 96 k-points): 10 s on 16 vCPUs (AMD EPYC)."]}}